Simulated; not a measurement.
{"formula": "BaSrLaBiO6", "space_group": "P-1", "property": "Seebeck coefficient against doping and temperature", "of": {"carriers": "holes"}, "method": {"name": "Boltzmann equation at a constant relaxation time, on r²SCAN's bands with spin–orbit coupling", "program": "The DFT code and BoltzTraP2 26.3.1", "known_error": "In our only tests with gaps over 1 eV in r²SCAN, on three oxides and TiCoSb, whose gaps reach 2.2 eV, it fell short of all 14 measured coefficients, typically by a third. Our checks add no k-points between the lines that a note describes, so a value can occasionally be off by several times what they show, above all where many bands cross near an edge, as in a supercell."}, "notes": ["Each mass is that of one parabolic band with as many holes and the same conductivity or Seebeck coefficient.", "The values without an axis are for grains of all orientations side by side. In so low a symmetry the axes are the conductivity's principal ones, which are found anew at each doping and temperature.", "While one sign of carrier conducts, the coefficient depends on how the relaxation time changes with energy, and not on its length. The second set of values has scattering in proportion to the density of states, which in doped crystals missed measurements by more, nearly always falling short, and sometimes had the wrong sign.", "Doping only moves the Fermi level in the static crystal's bands, which is crude at 10²¹ per cm³. Phonon drag and polarons are left out, and whether the crystal can be so doped or so heated isn't calculated.", "The remaining notes are on the crystal's structure and ground state.", "The gap in r²SCAN is typically 20 to 30% too narrow, by our tests."], "caution": "Some of these results are doubtful; see the notes after them.", "structure": {"cell": {"a": 6.12, "b": 6.2, "c": 8.705, "alpha": 90.3, "beta": 90.54, "gamma": 89.92}, "sites": [["Ba", "2i", 0.0079, 0.5333, 0.75], ["Sr", "2i", 0.4875, 0.0401, 0.7519], ["La", "1a", 0, 0, 0], ["La", "1h", 0.5, 0.5, 0.5], ["Bi", "1b", 0, 0, 0.5], ["Bi", "1e", 0.5, 0.5, 0], ["O", "2i", 0.1003, 0.0134, 0.2669], ["O", "2i", 0.1987, 0.2705, 0.547], ["O", "2i", 0.2244, 0.303, 0.9627], ["O", "2i", 0.2728, 0.8033, 0.5547], ["O", "2i", 0.3138, 0.7807, 0.947], ["O", "2i", 0.4237, 0.5462, 0.234]], "relaxed_in": "r²SCAN", "starting_structure": "a calculated one from the Materials Project"}, "values": {"net_doping_per_cm3": [1e+18, 1e+19, 1e+20, 1e+21], "seebeck_coefficient_microvolt_per_K": {"300 K": [686, 488, 299, 140], "600 K": [810, 612, 414, 226], "900 K": [868, 669, 471, 277]}, "seebeck_coefficient_with_scattering_by_density_of_states_microvolt_per_K": {"300 K": [551, 354, 167, 29], "600 K": [699, 501, 305, 128], "900 K": [780, 581, 384, 197]}, "seebeck_coefficient_by_axis_microvolt_per_K": {"best conducting": {"300 K": [691, 494, 305, 142], "600 K": [801, 603, 405, 214], "900 K": [854, 656, 458, 263]}, "second": {"300 K": [684, 486, 295, 134], "600 K": [811, 613, 416, 229], "900 K": [870, 671, 473, 279]}, "third": {"300 K": [678, 481, 294, 149], "600 K": [828, 630, 433, 249], "900 K": [891, 693, 495, 302]}}, "conductivity_over_relaxation_time_1e18_per_ohm_m_s": {"300 K": [0.0089, 0.088, 0.84, 6.2], "600 K": [0.0046, 0.046, 0.46, 4.1], "900 K": [0.0034, 0.034, 0.34, 3.2]}, "conductivity_over_relaxation_time_by_axis_1e18_per_ohm_m_s": {"best conducting": {"300 K": [0.012, 0.12, 1.1, 8.7], "600 K": [0.0062, 0.062, 0.61, 5.4], "900 K": [0.0043, 0.043, 0.43, 4.0]}, "second": {"300 K": [0.0097, 0.096, 0.92, 6.5], "600 K": [0.005, 0.05, 0.49, 4.4], "900 K": [0.0038, 0.038, 0.37, 3.5]}, "third": {"300 K": [0.005, 0.049, 0.46, 3.2], "600 K": [0.0027, 0.027, 0.27, 2.5], "900 K": [0.0022, 0.022, 0.22, 2.2]}}, "fermi_level_below_the_valence_band_top_eV": {"300 K": [-0.13, -0.07, -0.01, 0.06], "600 K": [-0.36, -0.24, -0.12, 0.01], "900 K": [-0.6, -0.42, -0.24, -0.06]}, "conductivity_mass_in_electron_masses": {"300 K": [3.2, 3.2, 3.4, 4.6], "600 K": [6.1, 6.1, 6.2, 6.9], "900 K": [8.2, 8.2, 8.2, 8.7]}, "seebeck_mass_in_electron_masses": {"300 K": [4.4, 4.5, 4.7, 5.6], "600 K": [5.8, 5.8, 5.8, 6.0], "900 K": [6.0, 6.0, 6.1, 6.1]}, "highest_power_factor_over_relaxation_time_1e10_W_per_m_K2_s": {"300 K": 12, "600 K": 21, "900 K": 25}, "doping_at_that_power_factor_per_cm3": {"300 K": 7e+20, "600 K": 1e+21, "900 K": 1e+21}, "seebeck_coefficient_at_that_power_factor_microvolt_per_K": {"300 K": 160, "600 K": 226, "900 K": 277}, "gap_of_these_bands_eV": 2.58}, "ground_state": {"method": "r²SCAN", "program": "dft", "energy_above_hull_meV_per_atom": 11, "magnetic_order": "none"}, "notes_on_the_results": {"notes": ["The bands have a gap of 2.58 eV, against a gap of 2.59 eV without spin–orbit coupling. r²SCAN puts empty f bands too low and filled ones too high, so these results would be unreliable if the narrow f bands of La lay near a band edge, which this calculation doesn't tell.", "Within 0.3 eV of their top, the valence bands have maxima at the zone-boundary point k = (0, 0.5, −0.5) (one valley), at the zone-boundary point k = (0.5, 0, −0.5) (one valley, 0.02 eV lower), at the zone-boundary point k = (0, 0.5, −0.5) (one valley, 0.08 eV lower), at the zone-boundary point k = (0.5, 0, −0.5) (one valley, 0.09 eV lower) and further off at other points. Here k is in the reciprocal axes of the conventional cell. Valleys with a barrier of under 15 meV between them count as one. Where two bands cross, the interpolation can make the crossing look like a valley.", "The sums count the calculated bands' states within 1.2 eV of the band edges, with BoltzTraP2's limit on the Fermi function's argument (fd._FD_XMAX) set to 60. For the second set, our script finds the mean squared velocity at each energy in bins of 0.005 meV, on up to eight randomly shifted k-meshes.", "BoltzTraP2 interpolated the bands from 1,084 k-points that symmetry leaves distinct, and misses further points near the edges by about 1 meV. The crystal's lattice planes lie up to 8.7 Å apart, so each k-point near a band edge was put on a line of 12 across the zone, at right angles to those planes. As a check, the sums were repeated with lines of half as many, and with a Fourier series that is smoother from one line to the next, each time with other random shifts. That changes the given tables of Seebeck coefficients and conductivities by 2% or less, with a coefficient's size taken as at least 86 μV/K and at most 500.", "The highest power factor is sought among the dopings of 10¹⁷ to 10²¹ per cm³ that give the coefficient the carriers' own sign, and leave the Fermi level within 0.5 eV of the gap. At 600 and 900 K it is still rising at one of those limits.", "The remaining notes are on the crystal's structure and ground state.", "Learned potentials relaxed some other structures of this formula and put them higher, and DFT didn't calculate them, so one may still be lower."]}, "run_times": {"this_property": ["r²SCAN+SOC single point with band energies, 3 runs (20 atoms, 36 k-points): from 69 s (bands at 78 k-points) to 4.7 min (bands at 225 k-points) on 16 vCPUs (Intel Xeon), summing to 7.3 min.", "r²SCAN+SOC single point with band energies, 4 runs (20 atoms, 36 k-points): from 2.5 min (bands at 193 k-points) to 4.2 min (bands at 192 k-points) on 16 vCPUs (Intel Xeon), summing to 13 min.", "BoltzTraP2, band interpolation and Boltzmann transport, 3 runs (20 atoms, 22 bands): from 20 s (694 irreducible k-points) to 30 s (1,084 irreducible k-points) on 4 vCPUs (AMD EPYC), summing to 71 s.", "BoltzTraP2, band interpolation and search for valleys (20 atoms, 22 bands, 319 irreducible k-points): 4 s on 4 vCPUs (Intel Xeon).", "Together these used 5.5 vCPU-hours."]}}